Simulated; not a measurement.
{"series": "Scattering at Ru(10-10), ending in Ru that lies 0.78 Å above the next layer, under a thin layer or a sheet", "what_changes": "the layer", "about": "These values are gathered from the members' own records, and the series may have further members that aren't given here. A pair of members is compared in the methods that have both. The methods disagree on it if two put it in opposite orders, each by more than any stated margin, and it's otherwise too close to tell if one is within that margin. Signs are counted likewise. A percentage is null where the mean size is within the margin. Agreement between methods doesn't show that they're right.", "quantities": [{"quantity": "drift_lost", "methods_and_checks": ["Plane-wave PAW DFT in the DFT code gave the probabilities with which the face reflects each Bloch state at the Fermi level of a half-infinite crystal into each other one. Boltzmann's equation then gave what that costs a current along the face, with the crystal's own band velocities and one mean free path for all states. Nothing is fitted. Structures were relaxed in r²SCAN (with rVV10 under a sheet), in cells about 1 nm wide, but for steps and ordered layers. A learned potential first relaxed any defects and roughness, and annealed or melted any cover that was laid at random, which may have ordered. All methods share those structures. Faces and their endings were chosen by their geometry, and not by their energies. drift_lost is 0 for a face that keeps every electron's velocity along it, and 1 for a diffuse one, and it passes 1 where electrons are turned back. One minus it is the specularity that gives a thick film the same resistivity under Fuchs' boundary condition on this crystal's own Fermi surface. That isn't the one that the free-electron formula would fit, nor the share that keeps its wavevector. The added resistivity times the thickness is for one such face on a film that is much thicker than the mean free path, and doesn't depend on that path. Both are means over the current's directions in the face, unless one is named. A point defect's cross-section is the rise in drift_lost over the flat bare face's, times the area for each defect. The atoms are frozen. Left out are roughness on scales beyond the cell, any conduction by surface states or by a covering layer itself, collisions while an electron lingers at the face, and a thin film's own quantised bands. This method missed its lab check. The main method differed from 14 measured rises in resistivity of thin single-crystal films, of 6 elemental metals, by a factor of 1.8 on average (all too low), with a guessed roughness or cover and the other face diffuse. In the one magnet it was over fourfold too low. It differed from 12 measured effects of covering or roughening a face by a factor of 2.0 on average, and on differences between one metal's covers did hardly better than predicting none. Nearly all of those measurements are from one laboratory. No compound has a firm check. Earlier calculations of scattering at faces missed too. For adsorbates in eight small cells, a cutoff of 570 eV, a thicker slab and a denser self-consistent mesh each moved drift_lost by at most 1.5%, four times the summed k-points by at most 3% (but one bare face's by 7%), and a deeper and finer relaxation by at most 6%. Cells 1.5 times as wide moved it by at most 3% for four rough faces and by +13% for an oxidised one, and raised four lone adsorbates' cross-sections by 0 to 23%. A smearing of 0.2 eV can itself change a face's reflections. Quantum wave packets, in tight-binding models fitted to DFT, were run on wide unrelaxed films 4 to 10 nm thick, with a lifetime of 15 fs. Their rise over the bulk's resistivity was the following multiple of this model's for the same finite film: 1.07 to 1.4 for rough Cu(111) and Cu(100), 1.4 to 1.6 for rough Rh(111), 1.6 to 2.4 for rough Mo(100), 0.8 to 0.9 for flat Cu(111), 1.2 to 1.3 for flat Rh(111), and 1.6 to 1.9 for flat Mo(100). On flat Cu(100) they gave a rise of 2 to 4%, where this model gives under 0.5%."], "members": [{"member": "flat and bare", "r²SCAN": 0.454, "PBEsol": 0.444, "LAK": 0.458}, {"member": "a thin quenched layer of Al2O3", "r²SCAN": 0.809, "PBEsol": 0.802, "LAK": 0.818}, {"member": "a thin quenched layer of Co"}, {"member": "a thin quenched layer of RuO2", "note": "Its two samples' drift_lost differs by 0.07.", "r²SCAN": 0.785, "PBEsol": 0.78, "LAK": 0.789}, {"member": "a thin quenched layer of Si3N4", "r²SCAN": 0.803, "PBEsol": 0.8, "LAK": 0.805}, {"member": "a thin quenched layer of SiC", "note": "Its two samples' drift_lost differs by 0.06.", "r²SCAN": 0.723, "PBEsol": 0.723, "LAK": 0.725}, {"member": "a thin quenched layer of SiO2", "r²SCAN": 0.81, "PBEsol": 0.807, "LAK": 0.815}, {"member": "a thin quenched layer of SiO2 with about 4 more O atoms on each nm²"}, {"member": "a thin quenched layer of SiOCH", "r²SCAN": 0.813, "PBEsol": 0.811, "LAK": 0.813}, {"member": "a thin quenched layer of Ta", "note": "So thin a metal can crystallise as it cools, and its scattering then hangs on how its count of atoms fits the cell. Here each sample formed planes, of 12+12 atoms. The two samples have the same energy within 5 meV, and are probably one ordered structure, so their mean isn't one over disorder.", "r²SCAN": 0.47, "PBEsol": 0.471, "LAK": 0.462}, {"member": "a thin quenched layer of TaN", "r²SCAN": 0.722, "PBEsol": 0.724, "LAK": 0.718}, {"member": "a thin quenched layer of TiN", "note": "So thin a layer of TiN can crystallise as it cools, and its scattering then hangs on how its count of atoms fits the cell. Sample 1 of the layer is at least partly crystalline: in its most ordered slice of 16 heavy atoms, the strongest Bragg peak off the normal is 0.85 of the way from that of random places to a lattice's. Its own record has a further doubt.", "r²SCAN": 0.711, "PBEsol": 0.72, "LAK": 0.703}]}]}